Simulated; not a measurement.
{"formula": "Fe4Ir2InSi", "space_group": "P-4m2", "property": "magnetocrystalline anisotropy and orbital moments", "method": {"name": "r²SCAN with spin–orbit coupling, in the projected form, by second variation, summed by tetrahedra, without the spins' canting", "program": "dft", "known_error": "On 20 ferromagnetic metals in our tests, given their measured structures and orders, it had the measured easy direction for 16 and the anisotropy constant within a factor of two for 10, but another order can reverse its sign. r²SCAN has no unique form for spins that can tilt. On 60 random magnets with small cells, in the DFT code but with smearing, older PAW data and coarser k-meshes, the spin–orbit part in its multicollinear form, which we trust less, differed from the projected form's by a median of 21%, and had the other sign for 6."}, "notes": ["The anisotropy field is 2K/M, the magnetic hardness is √(K/μ₀M²), and the bound on the energy product is for a coercivity as large as that field.", "With so heavy an element, second variation can be a third off a self-consistent result.", "The anisotropy is for 0 K, and includes the dipolar energy. We haven't tested the orbital moments against measurements.", "An element's sites are numbered as they come in the structure.", "The remaining notes are on the crystal's structure and ground state.", "r²SCAN puts the magnetic metals Cr, Fe and Co too low in energy beside many of their compounds, so one that has been made can seem unstable, most of all where that element is among its competing phases.", "r²SCAN can give a metal moments that are too large, or that the real one lacks, and can choose the wrong order."], "values": {"anisotropy_constant_MJ_per_m3": 3.08, "anisotropy_energy_meV_per_magnetic_atom": 0.52, "easy_axis": "c", "direction_is_clear_of_the_k_point_error": true, "anisotropy_field_T": 6.2, "magnetic_hardness_parameter": 1.59, "bound_on_the_energy_product_kJ_per_m3": 306, "spin_magnetisation_T": 1.24, "orbital_moments_μB": {"spins along c": {"Fe1": 0.08, "Fe2": 0.074, "Fe3": 0.048, "Ir": 0.025, "Si": -0.004}, "spins along a": {"Fe1": 0.074, "Fe2": 0.066, "Fe3": 0.06, "Ir": 0.045, "Si": -0.005}}}, "structure": {"cell": {"a": 4.136, "c": 6.296}, "sites": [["Fe", "1a", 0, 0, 0], ["Fe", "1c", 0.5, 0.5, 0.5], ["Fe", "2g", 0, 0.5, 0.2684], ["Ir", "2g", 0, 0.5, 0.7212], ["In", "1b", 0.5, 0.5, 0], ["Si", "1d", 0, 0, 0.5]], "relaxed_in": "r²SCAN", "starting_structure": "a calculated one from the Open Quantum Materials Database"}, "ground_state": {"method": "r²SCAN", "program": "dft", "energy_above_hull_meV_per_atom": 106, "magnetic_order": "ferromagnetic"}, "notes_on_the_results": {"notes": ["Spin–orbit coupling is added to the collinear state by second variation. In r²SCAN the spin moments within atomic spheres are Fe1 3.11, Fe2 2.93, Fe3 2.58, Ir 0.38, In −0.04, Si −0.05 μB. The magnetic atoms are taken to be those of Fe1, Fe2 and Fe3.", "The easy axis is c. Spins at right angles to it, along a, cost 0.52 meV per magnetic atom more, so K = 3.08 MJ/m³, to within about 0.21 from the k-points and how they are summed.", "In meV per magnetic atom, the energy along a less that along c is made of +0.49 from spin–orbit coupling in second variation with smearing, +0.03 from removing the smearing and +0.00 from the dipolar fields between the atoms (without a sample's shape). Half the change in each element's spin–orbit energy is Fe −0.13, Ir +0.57, In +0.00, Si +0.00. That splits what two elements cause together equally between them, and would add up to the first part if second order were exact.", "Orbital moments are means over a site's atoms, projected on orthogonalised (Löwdin) atomic orbitals, in second variation, and positive where parallel to the atom's spin.", "The dipolar part is summed over the spin density of the run without spin–orbit coupling. It leaves out each atom's field on itself, taking an atom to be all the points that lie nearest to it.", "In its projected form, r²SCAN sees the spin density only along the direction that is being tested, so a tilt of the spins away from that direction has no exchange field. Symmetry lets the spins cant when they lie along some of these directions. The projected form leaves out the energy of that canting, which can exceed the whole anisotropy, and reverse its sign.", "The finest k-mesh has 11,664 points. The directions' energies are summed on it by tetrahedra, which have no smearing but converge more slowly with the k-mesh. The density, the spin and orbital moments and the elements' shares have a Gaussian smearing of 0.1 eV. The PAW data and the cutoff, of 627 eV, are the defaults of the DFT code."]}, "run_times": {"this_property": ["r²SCAN single point (8 atoms, 432 k-points, spin-polarised): 47 s on 4 vCPUs (Intel Xeon).", "NumPy and SciPy, dipolar sum over the spin density: 5 s on 4 vCPUs (Intel Xeon).", "r²SCAN single point with force-theorem magnetic anisotropy, continued from the converged state, 2 runs (8 atoms, 432 k-points, spin-polarised): 5.3 min (3,456-point k-mesh for the non-self-consistent bands) and 14 min (11,664-point k-mesh for the non-self-consistent bands) on 4 vCPUs (Intel Xeon).", "Together these used 79 vCPU-minutes."]}}